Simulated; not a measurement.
{"formula": "LiMg2AlS4", "space_group": "Pmn2_1", "property": "band gap", "method": {"name": "HSE06, without phonons or spin–orbit coupling, but for the values that name the coupling", "program": "dft", "known_error": "In our tests on crystals other than halides to which it gave 4 to 6 eV, HSE06 missed 14 measured band gaps by 0.4 eV on average, nearly always too narrow, and 28 edges of absorption by as much, either way."}, "values": {"band_gap_eV": 4.95, "gap_type": "direct", "valence_top_at": "Γ", "conduction_bottom_at": "Γ", "least_direct_gap_eV": 4.95, "band_gap_with_spin_orbit_eV": 4.93}, "structure": {"cell": {"a": 7.98, "b": 6.744, "c": 6.345}, "sites": [["Li", "2a", 0, 0.16, 0], ["Mg", "4b", 0.2475, 0.3267, 0.4965], ["Al", "2a", 0, 0.8269, 0.4952], ["S", "2a", 0, 0.143, 0.6131], ["S", "2a", 0, 0.8237, 0.1392], ["S", "4b", 0.2354, 0.6744, 0.6094]], "relaxed_in": "r²SCAN", "starting_structure": "a calculated one from the Alexandria database"}, "ground_state": {"method": "r²SCAN", "program": "dft", "energy_above_hull_meV_per_atom": 11, "band_gap_eV": 4.54, "magnetic_order": "none"}, "notes_on_the_results": {"notes": ["The gap with spin–orbit coupling is HSE06's, less the 0.02 eV that the coupling takes from the gap in r²SCAN on this structure."]}, "run_times": {"this_property": ["HSE06 single point with band energies (16 atoms, 3×3×3 k-mesh, bands at 8 k-points): 18 s on 16 vCPUs (AMD EPYC).", "r²SCAN+SOC single point with band energies (16 atoms, 36 k-points, with a search for the band edges over many further k-points): 42 s on 16 vCPUs (AMD EPYC).", "Together these used 16 vCPU-minutes.", "Of these, the runs added for a study of the band edges with spin–orbit coupling (methods run: r²SCAN+SOC) used 11 vCPU-minutes.", "A calculation may also rest on runs that weren't added for it."]}}